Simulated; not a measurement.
{"formula": "K3B6O10Br", "space_group": "R3m", "property": "relaxed structure and ground state", "method": {"name": "LDA", "program": "dft", "in_general": "The crystal is relaxed with density functional theory in a plane-wave PAW code, using LDA, the local density approximation, with spin. DFT starts from a learned potential's guess (PET-MAD or PET-OMat) where that lies near the starting structure, and from the starting structure too where the guess goes far. A few collinear magnetic orders are tried wherever a moment survives, and the relaxation keeps the starting symmetry unless such an order lowers it. All this is at 0 K, for perfectly ordered crystals, without zero-point energy, spin–orbit coupling, a Hubbard U or long-range dispersion forces.", "caveats": ["Its PAW files were made for PBE, and in tests two programs' LDA formation energies typically differed by 0.01 eV per atom, and by 0.02 in oxides."]}, "values": {"volume_Å3_per_atom": 12.48, "density_g_per_cm3": 2.81, "formation_energy_eV_per_atom": -2.639, "band_gap_eV": 5.15, "least_direct_gap_eV": 5.15, "magnetic_order": "none"}, "structure": {"cell": {"a": 9.977, "c": 8.683}, "sites": [["K", "9b", 0.1522, 0.8478, 0], ["B", "9b", 0.1516, 0.8484, 0.5527], ["B", "9b", 0.2463, 0.7537, 0.333], ["O", "3a", 0, 0, 0.6544], ["O", "9b", 0.2248, 0.7752, 0.4932], ["O", "18c", 0.0983, 0.4305, 0.255], ["Br", "3a", 0, 0, 0.2202]], "relaxed_in": "LDA", "starting_structure": "a measured one from the Crystallography Open Database", "before_relaxation": {"space_group": "R3m", "cell": {"a": 10.125, "c": 8.869}, "sites": [["K", "9b", 0.1531, 0.8469, 0], ["B", "9b", 0.1499, 0.8501, 0.5553], ["B", "9b", 0.2463, 0.7537, 0.3378], ["O", "3a", 0, 0, 0.6652], ["O", "9b", 0.2218, 0.7782, 0.4939], ["O", "18c", 0.1006, 0.4331, 0.2584], ["Br", "3a", 0, 0, 0.2214]]}}, "measured": ["Measured at an unlisted temperature: a = 10.125 Å and c = 8.869 Å (Xia et al., Journal of Applied Crystallography, 2016; COD 2300613). The relaxed volume is 4.9% smaller. In the measured cell, the relaxed fractional coordinates put every atom within 0.08 Å of its measured place."], "notes_on_the_results": {"notes": ["Relaxed K₃B₆O₁₀Br: space group R3m, 20 atoms in the primitive cell, 12.48 Å³ per atom, 2.81 g/cm³", "Neighbours: K has 6 O (2 at 2.73, 2 at 2.74 and 2 at 2.79 Å) and 2 Br at 3.25 and 3.28 Å. B1 has 3 O (2 at 1.36 and 1 at 1.37 Å). B2 has 4 O (1 at 1.44, 2 at 1.45 and 1 at 1.51 Å). O1 has 3 B at 1.51 Å. O2 and O3 have 2 B at 1.36 to 1.45 Å (124 to 127° apart) and 2 K at 2.73 to 2.79 Å. Br has 6 K (3 at 3.25 and 3 at 3.28 Å). The shortest K–B distance is 3.08 Å.", "Formation energy: −2.639 eV per atom, from bcc K (space group Im-3m), α-rhombohedral B (space group R-3m), O₂ molecules and solid Br₂ (space group Cmce).", "Magnetism: no moments survive from a start with parallel spins.", "Band gap (LDA): 5.15 eV, direct, at Γ."]}, "run_times": {"this_calculation": ["LDA single point, 2 runs (20 atoms): 11 s (160 k-points) and 12 s (54 k-points, spin-polarised) on 4 vCPUs (AMD EPYC).", "LDA relaxation (20 atoms, 54 k-points, 6 steps): 11 s on 4 vCPUs (AMD EPYC).", "LDA single point with band energies, 2 runs (20 atoms, 54 k-points): 7 s (bands at 10 k-points) and 14 s (bands at 50 k-points) on 4 vCPUs (AMD EPYC).", "Together these used 3.7 vCPU-minutes."]}}